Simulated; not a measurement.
{"formula": "BaYAgF6", "space_group": "P-31c", "property": "spin–orbit splittings at the band edges", "method": {"name": "r²SCAN with spin–orbit coupling", "program": "dft", "known_error": "In our tests on 11 semiconductors with no atom heavier than tellurium, r²SCAN's split-off energies were typically 5% under the measured ones (in Carrier and Wei, arXiv:cond-mat/0403409), while its gaps are usually too narrow, and its spin splittings have had only one test against measurement (Sakano et al., arXiv:1205.3005)."}, "notes": ["The bands, and so the gap, were made self-consistent with spin–orbit coupling, with no atom moved.", "The crystal has an inversion, which with time reversal keeps every level twofold, so no band's spins are split.", "The remaining notes are on the crystal's structure and ground state.", "r²SCAN puts Cu's and Ag's filled d levels too high, so such a compound's gap is typically 1 to 2 eV too narrow, and can close."], "structure": {"cell": {"a": 6.034, "c": 11.057}, "sites": [["Ag", "2c", "1/3", "2/3", 0.25], ["Ba", "2b", 0, 0, 0], ["Y", "2d", "2/3", "1/3", 0.25], ["F", "12i", 0.0359, 0.3664, 0.6393]], "relaxed_in": "r²SCAN", "starting_structure": "a calculated one from the Alexandria database"}, "values": {"r²SCAN_gap_without_the_coupling_eV": 3.65, "r²SCAN_gap_with_the_coupling_eV": 3.57, "valence_top_at": "Γ", "conduction_bottom_at": "Γ", "valence_spin_splitting_meV": 0, "valence_spin_splitting_coefficient_α_eV_Å": 0, "conduction_spin_splitting_meV": 0, "conduction_spin_splitting_coefficient_α_eV_Å": 0}, "ground_state": {"method": "r²SCAN", "program": "dft", "energy_above_hull_meV_per_atom": 131, "magnetic_order": "none"}, "notes_on_the_results": {"notes": ["Without the coupling, neither edge is a threefold level that lies clear of the other bands, so no split-off energy is given."]}, "run_times": {"this_property": ["r²SCAN+SOC single point with band energies (18 atoms, 32 k-points, with a search for the band edges over many further k-points): 15 s on 16 vCPUs (AMD EPYC)."]}}